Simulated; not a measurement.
{"formula": "Ba2SrBiO6", "space_group": "P2_1/c", "property": "phonon spectrum", "method": {"name": "harmonic phonons by finite displacements in r²SCAN", "program": "The DFT code for the forces and phonopy 4.13 for the interpolation, with our own scripts for the force constants and sums", "known_error": "In our tests on crystals that r²SCAN makes magnetic metals, the highest optical frequency at Γ, without any longitudinal shift, was typically 4% from the measured one and at worst 19% (12 crystals), but it gave a stable ferromagnet (hcp Co) a large imaginary mode in two programs."}, "notes": ["The force constants are from frozen waves at 8 distinct wavevectors, on a superlattice that is at least 12 Å across.", "The electrons are smeared by 0.15 eV, which weakens any anomaly that comes from the Fermi surface.", "The sums over the modes are given whether or not the crystal survives to each temperature, and leave out anharmonicity, thermal expansion, the electrons' part and the spins' part.", "The k-points can move a metal's low modes far: in our tests a denser mesh raised one by half in one metal, and made a large imaginary one real in another.", "The spectrum is that of this magnetic state, and weak moments that the real metal lacks could hide an instability.", "An instability that the Fermi surface causes between the calculated wavevectors could be missed, as could a weak one to a uniform strain.", "The Debye temperature is that of a Debye spectrum with the same mean frequency, and can lie far from the usual one, which rests on the sound waves.", "The dispersion's lines are in the reciprocal axes of the conventional cell, and run from Γ up to the wave that doubles the primitive cell. A point with * is interpolated, which is least sure for the lowest branches, and can make a real mode imaginary.", "Wavevectors q are in the reciprocal axes of the conventional cell.", "The vibrations are calculated without spin–orbit coupling, which can shift them with such heavy atoms.", "The remaining notes are on the crystal's structure and ground state.", "r²SCAN can give a metal moments that are too large, or that the real one lacks, and can choose the wrong order."], "caution": "Some of these results are doubtful; see the notes after them.", "structure": {"cell": {"a": 6.223, "b": 6.305, "c": 10.778, "beta": 125.1}, "sites": [["Ba", "4e", 0.2602, 0.0357, 0.7491], ["Sr", "2a", 0, 0, 0], ["Bi", "2d", 0.5, 0, 0.5], ["O", "4e", 0.1857, 0.0297, 0.2703], ["O", "4e", 0.2756, 0.6972, 0.0408], ["O", "4e", 0.356, 0.2351, 0.05]], "relaxed_in": "r²SCAN", "starting_structure": "a calculated one from the Alexandria database"}, "values": {"has_imaginary_modes": false, "highest_frequency_cm-1": 602, "optical_frequencies_at_gamma_cm-1": [58, 67, 74, 76, 79, 80, 81, 82, 86, 92, 94, 97, 101, 106, 107, 108, 126, 126, 127, 130, 133, 143, 150, 153, 162, 168, 180, 184, 190, 193, 194, 197, 204, 232, 238, 250, 251, 253, 269, 270, 277, 306, 307, 313, 356, 460, 465, 470, 501, 506, 507, 508, 512, 522, 523, 566, 602], "frequencies_at_zone_boundary_cm-1": {"q = (0, 0, 1/2)": [39, 39, 42, 42, 65, 65, 77, 77, 82, 82, 86, 86, 92, 92, 95, 95, 109, 109, 119, 119, 126, 126, 138, 138, 145, 145, 159, 159, 163, 163, 185, 185, 187, 187, 210, 210, 234, 234, 249, 249, 253, 253, 282, 282, 306, 306, 337, 337, 464, 464, 470, 470, 507, 507, 520, 520, 522, 522, 585, 585], "q = (0, 1/2, 1/2)": [41, 41, 53, 53, 64, 64, 66, 66, 80, 80, 82, 82, 99, 99, 104, 104, 117, 117, 118, 118, 128, 128, 136, 136, 153, 153, 162, 162, 167, 167, 177, 177, 196, 196, 196, 196, 235, 235, 252, 252, 277, 277, 279, 279, 302, 302, 325, 325, 455, 455, 464, 464, 509, 509, 520, 520, 548, 548, 557, 557], "q = (1/2, 0, 0)": [45, 45, 56, 59, 60, 64, 65, 75, 75, 78, 79, 86, 95, 96, 102, 108, 109, 109, 115, 115, 116, 127, 134, 141, 146, 146, 155, 162, 166, 168, 170, 174, 199, 202, 202, 209, 232, 239, 247, 258, 272, 272, 272, 286, 296, 301, 334, 341, 458, 458, 462, 462, 508, 511, 516, 519, 551, 551, 558, 558], "q = (1/2, 1/2, 0)": [45, 45, 60, 60, 62, 62, 64, 64, 68, 68, 77, 77, 91, 91, 94, 94, 107, 107, 127, 127, 133, 133, 138, 138, 149, 149, 158, 158, 181, 181, 183, 183, 191, 191, 206, 206, 237, 237, 249, 249, 251, 251, 280, 280, 320, 320, 335, 335, 458, 458, 490, 490, 507, 507, 520, 520, 532, 532, 555, 555], "q = (1/2, 1/2, 1/2)": [51, 51, 58, 58, 65, 65, 70, 70, 72, 72, 76, 76, 82, 82, 92, 92, 97, 97, 129, 129, 133, 133, 144, 144, 147, 147, 156, 156, 180, 180, 191, 191, 192, 192, 201, 201, 239, 239, 250, 250, 262, 262, 283, 283, 285, 285, 351, 351, 464, 464, 506, 506, 507, 507, 510, 510, 520, 520, 562, 562], "q = (1/2, 0, 1/2)": [54, 54, 54, 54, 63, 63, 65, 65, 78, 78, 84, 84, 90, 90, 95, 95, 111, 111, 115, 115, 130, 130, 139, 139, 141, 141, 153, 153, 173, 173, 186, 186, 188, 188, 206, 206, 238, 238, 250, 250, 261, 261, 277, 277, 311, 311, 339, 339, 460, 460, 470, 470, 508, 508, 513, 513, 542, 542, 568, 568], "q = (0, 1/2, 0)": [54, 54, 55, 55, 65, 65, 66, 66, 73, 73, 83, 83, 87, 87, 102, 102, 112, 112, 124, 124, 134, 134, 138, 138, 142, 142, 161, 161, 172, 172, 178, 178, 192, 192, 199, 199, 234, 234, 247, 247, 258, 258, 294, 294, 311, 311, 323, 323, 461, 461, 469, 469, 509, 509, 515, 515, 539, 539, 566, 566]}, "dispersion_cm-1": {"(ζ, 0, 0)": {"ζ = 0": [0, 0, 0, 58, 67, 74, 76, 79, 80, 81, 82, 86, 92, 94, 97, 101, 106, 107, 108, 126, 126, 127, 130, 133, 143, 150, 153, 162, 168, 180, 184, 190, 193, 194, 197, 204, 232, 238, 250, 251, 253, 269, 270, 277, 306, 307, 313, 356, 460, 465, 470, 501, 506, 507, 508, 512, 522, 523, 566, 602], "ζ = 1/4*": [33, 41, 54, 54, 64, 65, 71, 77, 79, 80, 85, 88, 89, 94, 97, 101, 106, 108, 110, 116, 127, 130, 136, 138, 143, 146, 151, 161, 163, 178, 180, 183, 191, 192, 206, 208, 232, 236, 247, 251, 259, 263, 274, 282, 305, 314, 332, 340, 459, 462, 466, 476, 507, 510, 514, 516, 530, 537, 565, 587], "ζ = 1/2": [45, 45, 56, 59, 60, 64, 65, 75, 75, 78, 79, 86, 95, 96, 102, 108, 109, 109, 115, 115, 116, 127, 134, 141, 146, 146, 155, 162, 166, 168, 170, 174, 199, 202, 202, 209, 232, 239, 247, 258, 272, 272, 272, 286, 296, 301, 334, 341, 458, 458, 462, 462, 508, 511, 516, 519, 551, 551, 558, 558]}, "(0, ζ, 0)": {"ζ = 0": [0, 0, 0, 58, 67, 74, 76, 79, 80, 81, 82, 86, 92, 94, 97, 101, 106, 107, 108, 126, 126, 127, 130, 133, 143, 150, 153, 162, 168, 180, 184, 190, 193, 194, 197, 204, 232, 238, 250, 251, 253, 269, 270, 277, 306, 307, 313, 356, 460, 465, 470, 501, 506, 507, 508, 512, 522, 523, 566, 602], "ζ = 1/4*": [30, 34, 50, 62, 63, 64, 72, 76, 78, 80, 82, 89, 89, 91, 96, 97, 104, 109, 118, 124, 130, 132, 133, 136, 147, 150, 151, 163, 171, 180, 180, 187, 187, 192, 194, 208, 234, 238, 240, 246, 255, 261, 287, 290, 306, 311, 316, 343, 459, 463, 468, 483, 508, 510, 511, 517, 526, 535, 559, 591], "ζ = 1/2": [54, 54, 55, 55, 65, 65, 66, 66, 73, 73, 83, 83, 87, 87, 102, 102, 112, 112, 124, 124, 134, 134, 138, 138, 142, 142, 161, 161, 172, 172, 178, 178, 192, 192, 199, 199, 234, 234, 247, 247, 258, 258, 294, 294, 311, 311, 323, 323, 461, 461, 469, 469, 509, 509, 515, 515, 539, 539, 566, 566]}, "(0, 0, ζ)": {"ζ = 0": [0, 0, 0, 58, 67, 74, 76, 79, 80, 81, 82, 86, 92, 94, 97, 101, 106, 107, 108, 126, 126, 127, 130, 133, 143, 150, 153, 162, 168, 180, 184, 190, 193, 194, 197, 204, 232, 238, 250, 251, 253, 269, 270, 277, 306, 307, 313, 356, 460, 465, 470, 501, 506, 507, 508, 512, 522, 523, 566, 602], "ζ = 1/4*": [20, 22, 42, 54, 58, 70, 77, 77, 80, 83, 85, 89, 90, 94, 96, 97, 106, 106, 115, 124, 124, 129, 131, 137, 144, 146, 156, 161, 167, 174, 181, 188, 190, 190, 205, 207, 232, 237, 249, 250, 252, 262, 277, 278, 306, 310, 318, 351, 460, 465, 469, 484, 507, 507, 515, 518, 522, 523, 572, 597], "ζ = 1/2": [39, 39, 42, 42, 65, 65, 77, 77, 82, 82, 86, 86, 92, 92, 95, 95, 109, 109, 119, 119, 126, 126, 138, 138, 145, 145, 159, 159, 163, 163, 185, 185, 187, 187, 210, 210, 234, 234, 249, 249, 253, 253, 282, 282, 306, 306, 337, 337, 464, 464, 470, 470, 507, 507, 520, 520, 522, 522, 585, 585]}}, "density_of_states": {"bin_width_cm-1": 40, "percent_of_modes": [1, 16, 15, 14, 11, 6, 8, 5, 3, 0, 0, 6, 7, 5, 2, 0]}, "mean_frequency_cm-1": 229, "mean_frequency_by_element_cm-1": {"Ba": 85, "Sr": 147, "Bi": 120, "O": 308}, "debye_temperature_of_the_mean_frequency_K": 439, "widest_gap_cm-1": 99, "branch_groups": [{"branches": 36, "range_cm-1": [0, 211], "kinetic_energy_percent": {"O": 36, "Ba": 33, "Sr": 16, "Bi": 15}}, {"branches": 12, "range_cm-1": [231, 356], "kinetic_energy_percent": {"O": 96}}, {"branches": 12, "range_cm-1": [455, 602], "kinetic_energy_percent": {"O": 97}}], "zero_point_energy_meV_per_atom": 42.5, "vibrational_free_energy_meV_per_atom": {"50 K": 42, "100 K": 38, "200 K": 21, "298 K": -6, "600 K": -130, "1000 K": -352}, "vibrational_entropy_J_per_K_mol_atoms": {"50 K": 3.8, "100 K": 10.8, "200 K": 22.3, "298 K": 30.5, "600 K": 46.7, "1000 K": 59.2}, "isochoric_heat_capacity_J_per_K_mol_atoms": {"50 K": 6.9, "100 K": 13.4, "200 K": 19.4, "298 K": 21.9, "600 K": 24.1, "1000 K": 24.6}, "isochoric_specific_heat_at_298_K_J_per_g_K": 0.328, "mean_on_site_force_constant_N_per_m": {"Ba": 69, "Sr": 127, "Bi": 289, "O": 112}, "rms_displacement_along_one_axis_at_298_K_Å": {"Ba": 0.106, "Sr": 0.085, "Bi": 0.076, "O": 0.125}, "rms_displacement_along_one_axis_at_0_K_Å": {"Ba": 0.041, "Sr": 0.039, "Bi": 0.03, "O": 0.069}, "rms_displacement_by_axis_at_298_K_Å": {"Ba": {"a": 0.105, "b": 0.106, "c": 0.104}, "Sr": {"a": 0.086, "b": 0.084, "c": 0.087}, "Bi": {"a": 0.077, "b": 0.074, "c": 0.075}, "O": {"a": 0.121, "b": 0.126, "c": 0.124}}}, "ground_state": {"method": "r²SCAN", "program": "dft", "energy_above_hull_meV_per_atom": 62, "magnetic_order": "ferromagnetic", "kind_of_order_is_decided_in_this_method": false}, "notes_on_the_results": {"notes": ["The zone's boundary is listed only where a wave doubles the cell. The softest mode there has 44% of its kinetic energy on Ba, 29% on Bi, 16% on O and 11% on Sr, and moves the atoms mostly along a. O moves furthest.", "It's calculated as a metal, without LO–TO splitting, so if the real crystal has a gap, the top of each band of modes may be too low.", "The forces are those of its calculated ferromagnetic order at 0 K.", "The remaining notes are on the crystal's structure and ground state.", "The magnetic order is undecided, since the lowest states are too close to rank with confidence.", "The crystal's carriers and moments are those of holes in its anions' p bands. A functional without exact exchange spreads such holes too far, and so can a hybrid on the same symmetric structure. A real crystal would probably trap them, on single anions or in bonds between two, and not be a magnetic metal."]}, "run_times": {"this_property": ["r²SCAN single point, 145 runs (spin-polarised): from 18 s (20 atoms, 144 k-points) to 3.0 min (40 atoms, 72 k-points) on 16 vCPUs, summing to 3.4 h.", "phonopy, phonon spectrum and thermal properties from given force constants (20 atoms): 2 s on 4 vCPUs (Intel Xeon).", "phonopy, phonon density of states from given force constants (20 atoms): 1 s on 4 vCPUs (Intel Xeon).", "phonopy, phonon dispersion from given force constants (20 atoms): 2 s on 4 vCPUs (Intel Xeon).", "Together these used 54 vCPU-hours."]}}